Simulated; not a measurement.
{"formula": "RhPt2Cu", "space_group": "I4/mmm", "property": "band gap", "method": {"name": "HSE06, without phonons or spin–orbit coupling", "program": "dft", "known_error": "In our tests HSE06 closed several narrow gaps, of up to 0.3 eV, and an optical one of 0.75 eV. A zero can also be false where the real crystal has a lower symmetry."}, "caution": "Some of these results are doubtful; see the notes after them.", "structure": {"cell": {"a": 3.838, "c": 7.622}, "sites": [["Rh", "2a", 0, 0, 0], ["Pt", "4d", 0, 0.5, 0.25], ["Cu", "2b", 0, 0, 0.5]], "relaxed_in": "r²SCAN", "starting_structure": "a calculated one from the Alexandria database"}, "values": {"band_gap_eV": 0.0}, "ground_state": {"method": "r²SCAN", "program": "dft", "energy_above_hull_meV_per_atom": 29, "band_gap_eV": 0.0, "band_gap_with_spin_orbit_eV": 0.0, "magnetic_order": "ferromagnetic", "kind_of_order_is_decided_in_this_method": false}, "notes_on_the_results": {"notes": ["Neither spin has a gap at the Fermi level in HSE06.", "The moments change markedly in HSE06: one on Rh is 0.00 μB, against 0.25 μB in r²SCAN.", "The remaining notes are on the crystal's structure and ground state.", "The crystal lies 29 meV per atom above another structure of this formula, one from Alexandria in space group Cmmm.", "The magnetic order is undecided, since the lowest states are too close to rank with confidence. DFT often gives a metal weak moments that the real one lacks, so this one's may not be real.", "The moments vanish in a run with spin–orbit coupling, so the magnetic order that is given may exist only without it."]}, "run_times": {"this_property": ["HSE06 single point with band energies (4 atoms, 245 k-points, bands at 11 k-points, spin-polarised): 43 s on 16 vCPUs (Intel Xeon)."]}}